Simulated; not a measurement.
{"fragment": "CH3NC", "formula": "C2H3N", "face": "Mo₅Si₃(110)", "about": "Part of a network of reactions for the thermal atomic layer deposition of Mo5Si3 on itself. The slab was cut from the crystal at rev-vdW-DF2's lattice (a = 9.661, c = 4.905 Å), and is 6.8 Å thick, with its lowest 39% of atoms held and Si outermost. In rev-vdW-DF2 it had the lowest surface energy of 18 endings of 3 low-index faces that aren't polar, each in its smallest cell, at chemical potentials midway between those of the film's equilibria with its two neighbouring solids. In rev-vdW-DF2's tests of this slab with Cl, CO and an adatom, a finer k-mesh than the energies' moved an energy of adsorption by up to 0.01 eV (0.7%), a wider cell (where the site was the same) by 0.010 eV (0.5%), and more held layers by 0.11 eV (5.8%), where the percentages are of those energies' mean size.", "method": "Plane-wave PAW DFT. rev-vdW-DF2 made the structures and vibrations, from starts that learned potentials proposed, and r²SCAN+rVV10, optB88-vdW and RPBE are single points on those structures. optB88-vdW is close kin to rev-vdW-DF2, so their agreement shows little, and RPBE has no dispersion, so it binds large fragments too weakly. A star marks what is adsorbed. Each fragment is alone in its cell on a clean face, where a film that grows is crowded and rough. Energies are electronic, with no zero-point energy unless they say so. The slab is Mo30Si24, with its lowest 21 atoms held, in a cell of 1.01 nm² by 25 Å, with a dipole correction. Its k-mesh is 2×2 shifted for structures and 3×3 for energies, which are extrapolated from a Gaussian smearing of 0.2 eV. Each energy had a search for lower electronic states. rev-vdW-DF2's also tested for a magnet, and the other methods have spin only where it found one. Free molecules and solids were relaxed in rev-vdW-DF2 too, in cells and meshes of their own, and each method has one cutoff for them and the slab. Atoms count as bonded within 1.22 times the sum of their covalent radii plus 0.1 Å, and hollows of different stacking aren't told apart. Wavenumbers are with the slab held still, so by the reduced mass the stretch of a bond to one of its atoms is too low, by up to about half where that atom is much the lighter.", "search": "The learned potential PET-MAD relaxed 112 starts, which were made by docking it at random sites. It then tried 64 changes to the lowest. Another learned potential relaxed 144 more starts. DFT relaxed 3 of the proposed structures.", "known_errors": ["Against 9 binding energies of H, O and small molecules on Ru, Rh and Ir, derived from measurements, the mean absolute error was 0.33 eV (29% of the mean size) in rev-vdW-DF2, 0.49 (43%) in r²SCAN+rVV10, 0.33 (29%) in optB88-vdW and 0.29 (25%) in RPBE. In rev-vdW-DF2, all of them were too strong. RPBE's error is mostly that of NH₃ and two alkanes, which it binds too weakly or not at all. In rev-vdW-DF2, 7 differences between them of over 0.2 eV (0.61 on average) were 25% off, and 100% had the right sign. So rev-vdW-DF2 missed our pass mark (0.2 eV and 25%, with differences under 50% off and 85% right in sign). Trends between faces are barely tested. No measured case had a halogen, a precursor or a large ligand, or was on Mo or a compound.", "A random 75 early fragments were searched again, about three times as hard and from another seed. In rev-vdW-DF2 that found a state over 0.1 eV lower (3% of a mean formation energy) in 6 of them, by at most 0.8 eV. The larger ones among them had had about 50 to 65 starts on PET-MAD, where later ones have 112."], "formation_energy_eV": {"reaction": "2 CH4(g) + NH3(g) → CH3NC* + 4 H2(g)", "rev-vdW-DF2": 2.41, "r²SCAN+rVV10": 2.78, "optB88-vdW": 2.35, "RPBE": 3.32, "range": "0.97 eV, 36% of their mean size (0.43 eV without RPBE)", "signs": "agree"}, "in_rev-vdW-DF2": {"bonded": "C to 2 Mo; N to 1 Mo", "bonds_to_the_slab_Å": {"C1–Mo(s)": [1.97, 2.24], "N2–Mo(s)": [2.23]}, "own_bonds_Å": {"C1–N2": 1.24, "N2–C3": 1.44, "C3–H4": 1.1, "C3–H5": 1.1, "C3–H6": 1.1}, "bader_charge_e": -0.57, "bader_charges_e": {"C1": 0.25, "N2": -1.33, "C3": 0.39, "H4": 0.04, "H5": 0.04, "H6": 0.04}, "work_function_eV": {"clean": 4.92, "with_it": 4.19}, "d_band_centre_of_the_bonded_atoms_when_clean_eV": -0.32, "largest_move_of_a_slab_atom_Å": 0.24, "wavenumbers_cm-1": "46 93 133 144 276 323 361 570 963 1083 1101 1378 1415 1438 1747 2932 2996 3027", "poses_and_their_eV_above_it_on_the_structures_mesh": [["C to 2 Mo; N to 1 Mo", 0.0], ["C to 2 Mo", 0.12]], "structure_Å": "C1 0.00 0.00 0.69; N2 0.71 0.79 1.34; C3 1.13 1.05 2.69; H4 0.46 0.52 3.39; H5 1.10 2.13 2.88; H6 2.16 0.70 2.83; Mo(s) 1.13 1.21 -0.81; Mo(s) -0.81 -0.89 -0.87"}, "run_times": ["a search for a fragment's poses with the learned potential PET-MAD (60 atoms): 383 s on 16 vCPUs (AMD EPYC).", "relaxations with a learned potential, and not DFT (60 atoms): 16 s on one shared H100.", "rev-vdW-DF2 relaxation of a slab, 4 runs (54 to 60 atoms): 20 to 234 s each on 16 vCPUs (AMD EPYC, Intel Xeon).", "rev-vdW-DF2 single point on a slab, with a search for lower electronic states, 3 runs (54 to 60 atoms): 17 to 159 s each on 16 vCPUs (AMD EPYC, Intel Xeon).", "r²SCAN+rVV10 single point on a slab, with a search for lower electronic states, 2 runs (54 to 60 atoms): 51 to 89 s each on 16 vCPUs (AMD EPYC).", "optB88-vdW single point on a slab, with a search for lower electronic states, 2 runs (54 to 60 atoms): 27 to 41 s each on 16 vCPUs (AMD EPYC, Intel Xeon).", "RPBE single point on a slab, with a search for lower electronic states, 2 runs (54 to 60 atoms): 26 to 41 s each on 16 vCPUs (Intel Xeon).", "rev-vdW-DF2 force constants of an adsorbate by finite differences in the DFT code (60 atoms): 391 s on 16 vCPUs (AMD EPYC)."]}